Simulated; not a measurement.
{"material": "ZnO with Hf on 4.17% of the cation sites and compensating vacancies on 4.17% of the cation sites, stress-free", "series": ["ZnO with 2 X on cation sites and 2 cation vacancies, in a cell of 48 formula units, stress-free: the element X changes", "ZnO with n Hf on cation sites and n cation vacancies, in a cell of 48 formula units, stress-free: the number n changes"], "method": "Plane-wave PAW DFT in our DFT code, with static nuclei, in a neutral periodic cell of 48 formula units, Zn44Hf2O48. Structures were searched with the learned potential PET-MAD, which also proposed the steps, and relaxed on r²SCAN+rVV10's forces at the k-point (¼, ¼, ¼). Values in r²SCAN, PBEsol and LDA are each relaxed again in that functional, on its own lattice, and HSE06's are single points on the r²SCAN+rVV10 structures. Energies, gaps and charges are taken on four k-points that include Γ, after a search for lower electronic states, which also tries spin in the main method, and in the others if the gap is narrow. A gap is between the last filled and the first empty level there, a defect's included. The smooth cutoff is centred at 570 eV, or 510 eV in HSE06. The cell's size and c/a are free, and it keeps its hexagonal or cubic shape. The cations are in one fixed quasi-random arrangement. Coordinations are Hoppe's effective ones, with their weighted bond lengths. PET-MAD tried each compensating vacancy or guest anion on each site in turn, separately in each stress-free phase. The layered structure is the wurtzite's own cell, relaxed with each column's mean buckling held at zero, so it needn't be a minimum. Rock salt and zinc blende have a quasi-random arrangement of their own. Two cells' levels are lined up by the mean electrostatic potential at their O atoms. There is no vibrational, surface or interface energy.", "known_errors": ["The checks against measurements give mean differences, for r²SCAN+rVV10 unless another method is named. Our marks were set beforehand. A value's is in brackets, and changes between compositions or stresses have to be within 50% of their size, with 80% going the right way.", "The lattice constant a, against AlScN and GaScN films: 0.8% off on 13 values (mark 1%); the changes are 31% off; 9 of 9 go the right way. This met our marks.", "The ratio c/a, against AlScN, AlBN, GaScN and ZnMgO films: 0.9% off on 20 values (mark 1.5%); the changes are 33% off; 12 of 12 go the right way. This met our marks.", "The HSE06 gap, against AlScN, AlBN, AlYN and ZnMgO films: 12% off on 13 values (mark 10%); the changes are 39% off; 7 of 8 go the right way. This missed our marks.", "The dopant's share past which rock salt is lower than wurtzite, against where it first appears in films: 33% off on 4 values (mark 25%). This missed our marks. It's 49% against 35 to 40% in AlScN, 37% against 58% in ZnMgO, and 19% against 30% in AlCrN.", "Other dopants weren't checked, nor the effects of vacancies or strain.", "VASP's r²SCAN+rVV10 differs by 1% on 7 energies (of 339 meV per formula unit on average).", "In undoped crystals, on 33 energies (of 350 meV per formula unit on average), the differences from the RPA are 3% for r²SCAN+rVV10, 5% for r²SCAN, 9% for PBEsol, 6% for LDA and 4% for HSE06.", "A doped cell's stress-free phases are searched twice, the second time harder. So a lower form may remain.", "Another quasi-random arrangement of the dopants changed 36 energies between phases by 5% on average, and 27 meV per formula unit at most."], "energy_over_the_wurtzite_phase_meV_per_formula_unit": {"layered hexagonal (held flat)": {"r²SCAN+rVV10": 71.1, "r²SCAN": 80.3, "PBEsol": 83.4, "LDA": 84.5, "HSE06": 88.5, "methods_agree_on_the_sign": "yes"}, "rock salt": {"r²SCAN+rVV10": 70.0, "r²SCAN": 121.6, "PBEsol": 139.3, "LDA": 126.2, "HSE06": 172.8, "methods_agree_on_the_sign": "yes"}, "zinc blende": {"r²SCAN+rVV10": 0.7, "r²SCAN": 2.6, "PBEsol": -0.4, "LDA": -3.6, "HSE06": 8.9, "methods_agree_on_the_sign": "no"}}, "lowest_of_these": {"r²SCAN+rVV10": "wurtzite or zinc blende (within 2 meV)", "r²SCAN": "wurtzite", "PBEsol": "zinc blende or wurtzite (within 2 meV)", "LDA": "zinc blende", "HSE06": "wurtzite"}, "changes": {"from": "ZnO, stress-free", "the layered hexagonal (held flat) phase's energy over the wurtzite phase's, in meV per formula unit": {"r²SCAN+rVV10": -36.5, "r²SCAN": -38.5, "PBEsol": -38.3, "LDA": -39.9, "HSE06": -42.7, "methods_agree_on_the_sign": "yes"}, "the rock salt phase's energy over the wurtzite phase's, in meV per formula unit": {"r²SCAN+rVV10": -81.7, "r²SCAN": -84.3, "PBEsol": -84.9, "LDA": -90.5, "HSE06": -90.6, "methods_agree_on_the_sign": "yes"}, "the zinc blende phase's energy over the wurtzite phase's, in meV per formula unit": {"r²SCAN+rVV10": -16.7, "r²SCAN": -15.4, "PBEsol": -14.4, "LDA": -16.8, "HSE06": -14.0, "methods_agree_on_the_sign": "yes"}, "the wurtzite phase's gap, in eV": {"r²SCAN+rVV10": -0.2, "r²SCAN": -0.22, "PBEsol": -0.19, "LDA": -0.2, "HSE06": -0.31, "methods_agree_on_the_sign": "yes"}, "the wurtzite phase's last filled and first empty levels, in eV": {"HSE06": [0.42, 0.12]}}, "phases": {"wurtzite": {"search": "PET-MAD relaxed 171 starts, of which 166 kept this phase, and r²SCAN+rVV10 refined 18.", "r²SCAN+rVV10": {"a_A": 3.247, "c_A": 5.131, "c_over_a": 1.58, "mean_u": 0.3878, "least_and_most_buckling_of_a_column_A": [0.33, 0.64], "volume_per_cation_site_A3": 23.43, "by_element": {"Zn": {"coordination": 4.0, "bond_A": 1.965, "bader_charge_e": 1.29}, "Hf": {"coordination": 4.0, "bond_A": 1.973, "bader_charge_e": 2.58}, "O": {"coordination": 3.8, "bond_A": 1.966, "bader_charge_e": -1.29}}}, "r²SCAN": {"a_A": 3.257, "c_A": 5.157}, "PBEsol": {"a_A": 3.249, "c_A": 5.16}, "LDA": {"a_A": 3.208, "c_A": 5.094}, "gap_eV": {"r²SCAN+rVV10": 1.01, "r²SCAN": 1.04, "PBEsol": 0.53, "LDA": 0.61, "HSE06": 2.26}, "lowest_sites_found": [{"what": "cation vacancy", "bonded_sites": ["O", "O", "O", "O"], "nearest_dopant_A": 3.2, "nearest_vacancy_A": 3.2}, {"what": "cation vacancy", "bonded_sites": ["O", "O", "O", "O"], "nearest_dopant_A": 3.2, "nearest_vacancy_A": 3.2}]}, "layered hexagonal (held flat)": {"r²SCAN+rVV10": {"a_A": 3.425, "c_A": 4.45, "c_over_a": 1.299, "mean_u": 0.5, "least_and_most_buckling_of_a_column_A": [0.0, 0.0], "volume_per_cation_site_A3": 22.6, "by_element": {"Zn": {"coordination": 4.3, "bond_A": 2.019, "bader_charge_e": 1.31}, "Hf": {"coordination": 4.5, "bond_A": 2.002, "bader_charge_e": 2.6}, "O": {"coordination": 4.2, "bond_A": 2.019, "bader_charge_e": -1.31}}}, "r²SCAN": {"a_A": 3.431, "c_A": 4.477}, "PBEsol": {"a_A": 3.423, "c_A": 4.486}, "LDA": {"a_A": 3.383, "c_A": 4.425}, "gap_eV": {"r²SCAN+rVV10": 1.3, "r²SCAN": 1.35, "PBEsol": 0.84, "LDA": 0.93, "HSE06": 2.58}, "last_filled_and_first_empty_levels'_shifts_from_the_wurtzite_phase_eV": {"HSE06": [-0.28, 0.03]}}, "rock salt": {"search": "PET-MAD relaxed 171 starts, of which 171 kept this phase, and r²SCAN+rVV10 refined 17.", "r²SCAN+rVV10": {"a_A": 4.262, "volume_per_cation_site_A3": 19.36, "by_element": {"Hf": {"coordination": 5.7, "bond_A": 2.081, "bader_charge_e": 2.66}, "Zn": {"coordination": 5.9, "bond_A": 2.125, "bader_charge_e": 1.34}, "O": {"coordination": 5.7, "bond_A": 2.123, "bader_charge_e": -1.34}}}, "r²SCAN": {"a_A": 4.276}, "PBEsol": {"a_A": 4.272}, "LDA": {"a_A": 4.221}, "gap_eV": {"r²SCAN+rVV10": 1.61, "r²SCAN": 1.6, "PBEsol": 0.94, "LDA": 1.17, "HSE06": 2.8}, "last_filled_and_first_empty_levels'_shifts_from_the_wurtzite_phase_eV": {"HSE06": [-0.22, 0.32]}, "lowest_sites_found": [{"what": "cation vacancy", "bonded_sites": ["O", "O", "O", "O", "O", "O"], "nearest_dopant_A": 3.0, "nearest_vacancy_A": 3.0}, {"what": "cation vacancy", "bonded_sites": ["O", "O", "O", "O", "O", "O"], "nearest_dopant_A": 3.0, "nearest_vacancy_A": 3.0}]}, "zinc blende": {"search": "PET-MAD relaxed 171 starts, of which 171 kept this phase, and r²SCAN+rVV10 refined 9.", "r²SCAN+rVV10": {"a_A": 4.533, "volume_per_cation_site_A3": 23.28, "by_element": {"Hf": {"coordination": 4.4, "bond_A": 2.013, "bader_charge_e": 2.62}, "Zn": {"coordination": 4.0, "bond_A": 1.963, "bader_charge_e": 1.28}, "O": {"coordination": 3.8, "bond_A": 1.965, "bader_charge_e": -1.28}}}, "r²SCAN": {"a_A": 4.548}, "PBEsol": {"a_A": 4.542}, "LDA": {"a_A": 4.485}, "gap_eV": {"r²SCAN+rVV10": 0.95, "r²SCAN": 0.97, "PBEsol": 0.48, "LDA": 0.57, "HSE06": 2.15}, "last_filled_and_first_empty_levels'_shifts_from_the_wurtzite_phase_eV": {"HSE06": [-0.01, -0.12]}, "lowest_sites_found": [{"what": "cation vacancy", "bonded_sites": ["O", "O", "O", "O"], "nearest_dopant_A": 3.2, "nearest_vacancy_A": 3.2}, {"what": "cation vacancy", "bonded_sites": ["O", "O", "O", "O"], "nearest_dopant_A": 3.2, "nearest_vacancy_A": 3.2}]}}, "r²SCAN+rVV10_structure_of_the_wurtzite_phase": {"cell_A": [[9.741, 0.0, 0.0], [0.0, 11.248, 0.0], [0.0, 0.0, 10.263]], "fractional_positions": {"Zn": "0.0017 0.0034 0.9945; 0.1731 0.2462 0.0041; 0.0045 0.1669 0.2477; 0.1660 0.4108 0.2489; 0.0015 0.0024 0.5053; 0.1698 0.2524 0.4954; 0.0029 0.1690 0.7489; 0.1683 0.4141 0.7513; 0.0020 0.4960 0.0027; 0.1671 0.7527 0.9949; 0.0022 0.6614 0.2544; 0.1494 0.9091 0.2358; 0.0002 0.4987 0.5031; 0.1649 0.7496 0.5071; 0.0019 0.6656 0.7530; 0.1786 0.9238 0.7526; 0.3403 0.0073 0.0330; 0.4963 0.2456 0.0024; 0.4874 0.4062 0.2521; 0.5065 0.2555 0.4995; 0.3350 0.1592 0.7419; 0.4973 0.4152 0.7523; 0.3318 0.4998 0.0036; 0.4921 0.7602 0.9968; 0.3247 0.6666 0.2532; 0.3320 0.5014 0.5010; 0.4965 0.7517 0.5118; 0.3325 0.6662 0.7527; 0.4934 0.9251 0.7459; 0.6624 0.0008 0.0056; 0.8326 0.2456 0.0037; 0.6591 0.1597 0.2473; 0.8353 0.4074 0.2512; 0.6740 0.0022 0.5006; 0.8362 0.2491 0.4980; 0.6680 0.1675 0.7501; 0.8350 0.4149 0.7539; 0.6641 0.4935 0.9975; 0.8392 0.7541 0.9942; 0.8279 0.9278 0.2526; 0.6682 0.4962 0.5100; 0.8376 0.7531 0.5108; 0.6657 0.6676 0.7639; 0.8339 0.9200 0.7522", "Hf": "0.3448 0.0038 0.4163; 0.6630 0.6713 0.2463", "O": "0.9944 0.0005 0.1876; 0.1568 0.2541 0.1882; 0.0033 0.1657 0.4427; 0.1663 0.4202 0.4426; 0.0037 0.9991 0.6957; 0.1694 0.2501 0.6890; 0.0007 0.1689 0.9393; 0.1678 0.4161 0.9421; 0.9950 0.4997 0.1949; 0.1608 0.7444 0.1888; 0.9984 0.6674 0.4459; 0.1645 0.9144 0.4386; 0.0004 0.5000 0.6947; 0.1665 0.7530 0.6973; 0.0007 0.6647 0.9449; 0.1745 0.9211 0.9475; 0.3240 0.9910 0.2227; 0.5136 0.2554 0.1862; 0.3402 0.1736 0.4508; 0.5017 0.4235 0.4436; 0.3333 0.9986 0.6624; 0.5015 0.2512 0.6920; 0.3341 0.1600 0.9367; 0.4970 0.4168 0.9432; 0.3305 0.5014 0.1960; 0.4932 0.7368 0.1878; 0.3331 0.6706 0.4456; 0.5120 0.9128 0.4517; 0.3332 0.5014 0.6924; 0.5019 0.7506 0.7011; 0.3326 0.6663 0.9437; 0.4933 0.9231 0.9399; 0.6671 0.9981 0.1914; 0.8320 0.2459 0.1949; 0.6690 0.1673 0.4431; 0.8324 0.4186 0.4437; 0.6681 0.0002 0.6927; 0.8350 0.2512 0.6902; 0.6670 0.1663 0.9397; 0.8328 0.4155 0.9460; 0.6674 0.5026 0.1967; 0.8351 0.7522 0.1938; 0.6667 0.6680 0.4407; 0.8390 0.9147 0.4447; 0.6672 0.5027 0.6996; 0.8317 0.7490 0.6998; 0.6659 0.6679 0.9600; 0.8333 0.9182 0.9428"}}, "run_times": ["one phase's search with PET-MAD, and its r²SCAN+rVV10 relaxations in our DFT code, 6 runs (94 atoms): 438 to 1,646 s each on 8 vCPUs (AMD EPYC 9755, Intel Xeon).", "one route's r²SCAN+rVV10 relaxations and elastic bands in our DFT code, with starts and steps from PET-MAD (94 atoms): 764 s on 8 vCPUs (AMD EPYC 9755).", "r²SCAN+rVV10 single points in our DFT code, with a search for lower electronic states and Bader charges (94 atoms): 1,196 s on 8 vCPUs (AMD EPYC 9755).", "the phases, bands and saddle relaxed again in r²SCAN, in our DFT code, with steps from PET-MAD (94 atoms): 647 s on 8 vCPUs (AMD EPYC 9755).", "r²SCAN single points in our DFT code, with a search for lower electronic states (94 atoms): 374 s on 8 vCPUs (Intel Xeon 6975P-C).", "the phases, bands and saddle relaxed again in PBEsol, in our DFT code, with steps from PET-MAD (94 atoms): 439 s on 8 vCPUs (AMD EPYC 9755).", "PBEsol single points in our DFT code, with a search for lower electronic states (94 atoms): 364 s on 8 vCPUs (AMD EPYC 9755).", "the phases, bands and saddle relaxed again in LDA, in our DFT code, with steps from PET-MAD (94 atoms): 517 s on 8 vCPUs (AMD EPYC 9755).", "LDA single points in our DFT code, with a search for lower electronic states (94 atoms): 320 s on 8 vCPUs (AMD EPYC 9755).", "HSE06 single points in our DFT code, with a search for lower electronic states (94 atoms): 60 s on one H100."]}